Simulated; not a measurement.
{"material": "amorphous SiO₂/largely crystalline HfO₂ with an oxide layer of 75% Y and 25% P", "family": "dipole layers between amorphous silica and largely crystalline hafnia", "design": {"dopant": "P", "codopant": "Y", "share": 75}, "added_cations_1e14_per_cm2": {"P": 1.81, "Y": 5.44}, "method": "Learned potentials made this structure. NEP89 quenched the two films, and PET-MAD relaxed them, and then, with every mass set to 25 u, melted the middle of the stack at 5000 K, held it at 3200 K for 4.5 ps, cooled it to 1400 K in 9 ps and then to 100 K, and relaxed it. r²SCAN at 500 eV (PAW, Γ point, dipole correction) then relaxed it for up to 12 steps, towards 0.12 eV/Å. Atoms tagged 0 stayed where the potentials put them, and those tagged 2 moved as one body. The undoped stacks' and crystalline oxides' values were calculated beforehand in the DFT code, with the same PAW files. A threshold shift is the vacuum step of a blank, which is the same stack with a layer of HfO₂, less this stack's. In trials with P alone, no chain of bonds joined the silica to the hafnia in 3 of 16 cells. The shift of such a cell is that of two separate faces with the oxide between them, and not of a bonded gate stack.", "check_against_measurements": "This method missed its check: for six elements, differences between mean shifts were 0.32 V off, where 0.25 was allowed and predicting no change gives 0.44. That supports a large change's direction, and not its size. The other quantities are unchecked. No measured shift was compared for P. Measured with Y alone, in other stacks: −0.14 V for 0.1 nm of its oxide, and −0.22 V for 0.7 nm (Zheng et al., IEEE Transactions on Electron Devices, 2022).", "limits": "There is no silicon channel, gate metal or fixed charge, and the layer was put at the interface by hand. The potentials have no explicit long-range electrostatics. PET-MAD's energies favour large dipoles more than r²SCAN's do, so it probably exaggerates differences between layers. The slab's free faces can set its gap. The melt's height is fixed by an assumed volume for each oxide, which the added thickness mostly repeats.", "note": "This is one small glass. Its step scatters from glass to glass by 0.6 to 1.2 V, depending on the layer, so only the mean of many is a prediction. A state's shares are as the DFT code divides it among the atoms, and another division would give other shares.", "zero_of_the_shifts": "The blank only adds HfO₂ to HfO₂, which should shift nothing, yet its vacuum step lies 0.26 ± 0.05 V from that of the stack with no layer, for an unknown cause. So the zero of these shifts is unsure by about that much, and those from the blank were mostly more negative than the measured ones.", "threshold_shift_of_all_cells_V": {"mean": -0.339, "standard_error": 0.076, "cells": 128, "mean_from_the_stack_with_no_layer": -0.074}, "r2SCAN": {"vacuum_step_hafnia_less_silica_eV": -0.88, "slab_gap_eV": 3.776, "highest_filled_state_shares": {"Si": 0.0, "O": 0.96, "Hf": 0.04, "P": 0.0, "Y": 0.0}, "lowest_empty_state_shares": {"Si": 0.0, "O": 0.47, "Hf": 0.53, "P": 0.0, "Y": 0.0}, "threshold_shift_V": -0.082, "largest_force_left_eV_per_angstrom": 0.11, "dopants": {"P": {"effective_coordination_number": 3.94, "oxygen_bond_angstrom": 1.539, "share_of_its_oxygens_on_Si": 0.0, "share_of_its_oxygens_on_Hf": 0.62}, "Y": {"effective_coordination_number": 5.15, "oxygen_bond_angstrom": 2.255, "share_of_its_oxygens_on_Si": 0.35, "share_of_its_oxygens_on_Hf": 0.54}}, "Si_O_Si_bridges": 44, "oxygens_on_one_Si": 8, "O_O_bonds": 0}, "structure_from_the_learned_potentials": {"cell_angstrom": [10.5, 10.5, 29.0], "elements": "Si O Si O O Si Si O Si O O O O Si O Si O O O O Si O Si O O Si Si Si O O O O Si O O Si O O O Si O O O Si O Si O O O O O O O Si Si O O O O O O O Si Si Si O Si O O Si O O Hf Hf Hf Hf Hf O O O Hf Hf O Hf Hf O O O O O O Hf O O O O O O Hf Hf O Hf O O O O O O Hf O O O Hf O Hf O Hf Hf O O O O O Hf O Hf O O O O O Hf Hf O Hf Hf O O O O O O O O P O Y O O Y O Y O O O O O O O P O O O Y Y Y", "tags": "1111001010010000000001011110000101010010101000101011001100011111111100112221222221112211211212121111121211121212221211212212121212211221211121221111111111111111111111", "positions_angstrom": [[6.961, 4.727, 8.908], [5.49, 2.484, 11.716], [0.036, 4.872, 16.245], [1.264, 9.695, 12.169], [0.617, 8.298, 5.546], [5.634, 7.336, 8.227], [4.719, 3.239, 10.577], [6.863, 6.361, 8.676], [10.383, 9.064, 11.634], [8.092, 10.269, 7.622], [0.619, 5.64, 5.682], [5.0, 8.066, 9.536], [3.835, 1.949, 5.056], [0.667, 4.243, 6.512], [4.625, 6.351, 7.401], [8.202, 0.136, 6.028], [4.425, 3.103, 7.297], [7.179, 9.641, 5.216], [0.771, 4.534, 8.11], [8.822, 2.155, 8.256], [4.677, 1.736, 8.136], [5.559, 4.217, 9.542], [8.435, 2.931, 6.89], [2.418, 8.545, 9.422], [7.354, 3.986, 12.84], [2.939, 5.672, 11.145], [2.316, 0.264, 11.432], [1.352, 7.004, 6.142], [7.817, 1.752, 5.905], [5.42, 7.312, 5.054], [9.778, 3.491, 6.19], [10.391, 9.049, 10.008], [3.579, 0.453, 5.699], [8.954, 2.273, 11.704], [2.006, 3.444, 6.079], [3.696, 8.43, 10.427], [9.753, 10.49, 5.548], [1.272, 7.04, 7.775], [3.542, 7.142, 11.451], [5.799, 8.831, 5.621], [3.705, 9.828, 11.272], [2.869, 7.014, 5.593], [10.487, 4.35, 14.711], [7.788, 0.97, 8.671], [6.238, 1.427, 8.46], [0.658, 9.84, 6.044], [8.02, 4.307, 10.098], [2.009, 0.063, 5.489], [0.062, 6.192, 10.002], [0.725, 9.852, 7.653], [7.862, 0.499, 10.205], [9.116, 9.951, 12.162], [3.978, 0.544, 7.277], [3.627, 3.347, 5.902], [0.061, 6.055, 11.607], [1.686, 0.445, 9.912], [5.976, 8.555, 7.214], [4.214, 4.76, 5.303], [7.401, 4.099, 7.413], [1.562, 5.503, 12.073], [10.177, 7.524, 12.189], [4.008, 2.136, 9.578], [8.38, 3.821, 11.619], [1.164, 5.881, 8.871], [8.2, 0.805, 11.765], [3.736, 4.308, 11.437], [1.185, 9.597, 9.168], [9.596, 4.857, 12.076], [4.566, 9.791, 5.138], [4.319, 6.324, 5.798], [0.908, 4.024, 17.316], [2.583, 5.639, 9.578], [6.935, 4.472, 22.414], [9.522, 2.719, 23.512], [4.272, 9.721, 23.505], [0.832, 6.27, 19.771], [9.524, 9.718, 23.51], [8.375, 0.972, 23.938], [5.526, 6.22, 21.929], [2.804, 6.221, 22.125], [1.688, 4.472, 22.416], [5.438, 6.316, 19.711], [7.06, 4.279, 20.338], [1.602, 2.887, 18.794], [9.521, 6.217, 23.512], [5.566, 4.474, 23.889], [9.546, 2.938, 19.082], [1.108, 1.184, 20.165], [0.316, 7.974, 23.878], [4.134, 7.72, 20.207], [6.072, 4.236, 15.219], [1.688, 7.972, 22.409], [5.779, 8.951, 15.265], [8.374, 4.472, 23.94], [8.145, 8.192, 17.696], [0.315, 4.467, 23.886], [6.643, 5.633, 18.122], [1.092, 1.264, 17.607], [9.432, 7.985, 16.251], [0.992, 9.874, 18.944], [4.325, 1.215, 20.096], [6.937, 7.966, 22.41], [3.02, 8.001, 16.328], [2.801, 2.724, 22.128], [9.438, 10.309, 19.498], [7.781, 0.574, 17.498], [8.211, 7.14, 14.753], [0.277, 2.714, 21.93], [5.562, 2.683, 19.841], [8.056, 6.218, 22.118], [2.949, 9.782, 18.555], [5.523, 2.73, 21.929], [6.939, 0.972, 22.41], [2.801, 9.722, 22.117], [7.597, 9.446, 19.023], [5.564, 0.973, 23.877], [2.605, 1.778, 16.062], [4.331, 9.672, 19.967], [8.375, 7.964, 23.938], [1.559, 4.422, 20.231], [8.051, 2.723, 22.124], [3.125, 7.975, 23.936], [0.167, 9.336, 17.229], [4.272, 2.723, 23.515], [6.884, 7.961, 20.245], [1.686, 0.971, 22.411], [3.457, 2.925, 14.643], [3.125, 0.97, 23.936], [9.523, 6.021, 19.21], [0.274, 9.723, 21.925], [5.566, 7.972, 23.881], [4.499, 9.382, 16.605], [9.408, 1.606, 20.401], [3.124, 4.475, 23.946], [4.274, 6.222, 23.514], [8.256, 4.66, 18.664], [5.524, 9.717, 21.922], [0.947, 1.765, 14.93], [7.272, 1.144, 20.3], [0.219, 6.476, 16.237], [0.281, 6.217, 21.932], [9.09, 9.654, 15.122], [0.315, 0.966, 23.884], [8.048, 9.719, 22.128], [7.001, 1.701, 16.795], [7.115, 0.686, 12.953], [1.64, 3.236, 13.45], [3.318, 2.784, 17.746], [8.006, 2.229, 15.752], [4.904, 4.461, 16.998], [4.453, 6.657, 17.79], [5.72, 2.524, 13.843], [4.611, 4.411, 19.493], [3.359, 0.095, 15.66], [3.056, 5.463, 16.19], [5.703, 1.294, 16.106], [8.947, 4.671, 16.738], [6.608, 2.792, 17.901], [2.357, 1.649, 12.181], [3.046, 6.684, 17.089], [1.985, 6.606, 18.184], [1.214, 8.182, 20.226], [5.614, 9.66, 18.412], [8.038, 4.964, 14.71], [7.408, 9.096, 13.979], [9.89, 0.853, 16.185]]}, "structure_after_r2SCAN": {"cell_angstrom": [10.5, 10.5, 29.0], "elements": "Si O Si O O Si Si O Si O O O O Si O Si O O O O Si O Si O O Si Si Si O O O O Si O O Si O O O Si O O O Si O Si O O O O O O O Si Si O O O O O O O Si Si Si O Si O O Si O O Hf Hf Hf Hf Hf O O O Hf Hf O Hf Hf O O O O O O Hf O O O O O O Hf Hf O Hf O O O O O O Hf O O O Hf O Hf O Hf Hf O O O O O Hf O Hf O O O O O Hf Hf O Hf Hf O O O O O O O O P O Y O O Y O Y O O O O O O O P O O O Y Y Y", "tags": "1111001010010000000001011110000101010010101000101011001100011111111100112221222221112211211212121111121211121212221211212212121212211221211121221111111111111111111111", "positions_angstrom": [[7.014, 4.744, 8.901], [5.642, 2.498, 11.704], [0.69, 5.068, 16.068], [1.445, 9.797, 12.125], [0.617, 8.298, 5.546], [5.634, 7.336, 8.227], [4.82, 3.221, 10.59], [6.863, 6.361, 8.676], [10.573, 9.138, 11.619], [8.092, 10.269, 7.622], [0.619, 5.64, 5.682], [5.098, 8.093, 9.541], [3.835, 1.949, 5.056], [0.667, 4.243, 6.512], [4.625, 6.351, 7.401], [8.202, 0.136, 6.028], [4.425, 3.103, 7.297], [7.179, 9.641, 5.216], [0.771, 4.534, 8.11], [8.822, 2.155, 8.256], [4.677, 1.736, 8.136], [5.642, 4.202, 9.551], [8.435, 2.931, 6.89], [2.529, 8.576, 9.344], [7.546, 4.08, 12.766], [3.054, 5.701, 11.085], [2.477, 0.346, 11.34], [1.352, 7.004, 6.142], [7.817, 1.752, 5.905], [5.42, 7.312, 5.054], [9.778, 3.491, 6.19], [10.529, 9.063, 10.005], [3.579, 0.453, 5.699], [9.119, 2.36, 11.565], [2.006, 3.444, 6.079], [3.78, 8.475, 10.383], [9.753, 10.49, 5.548], [1.272, 7.04, 7.775], [3.627, 7.179, 11.39], [5.799, 8.831, 5.621], [3.834, 9.888, 11.172], [2.869, 7.014, 5.593], [11.067, 4.49, 14.556], [7.788, 0.97, 8.671], [6.238, 1.427, 8.46], [0.658, 9.84, 6.044], [8.147, 4.397, 10.037], [2.009, 0.063, 5.489], [0.165, 6.232, 10.017], [0.725, 9.852, 7.653], [7.908, 0.524, 10.21], [9.319, 10.052, 12.104], [3.978, 0.544, 7.277], [3.627, 3.347, 5.902], [0.216, 6.132, 11.619], [1.794, 0.486, 9.837], [5.976, 8.555, 7.214], [4.214, 4.76, 5.303], [7.401, 4.099, 7.413], [1.703, 5.546, 12.028], [10.396, 7.612, 12.204], [4.056, 2.151, 9.593], [8.542, 3.903, 11.538], [1.216, 5.872, 8.861], [8.374, 0.893, 11.722], [3.842, 4.335, 11.428], [1.283, 9.622, 9.132], [9.702, 4.977, 12.088], [4.566, 9.791, 5.138], [4.319, 6.324, 5.798], [1.576, 4.193, 17.104], [2.659, 5.624, 9.528], [7.698, 4.735, 22.287], [10.285, 2.982, 23.386], [5.034, 9.984, 23.378], [1.519, 6.511, 19.667], [10.287, 9.982, 23.383], [9.138, 1.236, 23.811], [6.288, 6.483, 21.802], [3.567, 6.484, 21.998], [2.451, 4.735, 22.29], [6.152, 6.63, 19.61], [7.822, 4.526, 20.219], [2.254, 3.146, 18.67], [10.284, 6.481, 23.385], [6.329, 4.738, 23.762], [10.313, 3.226, 18.983], [1.831, 1.44, 20.052], [1.078, 8.237, 23.752], [4.851, 8.012, 20.137], [6.713, 4.376, 15.215], [2.451, 8.235, 22.282], [6.392, 9.036, 15.36], [9.137, 4.735, 23.814], [8.861, 8.452, 17.587], [1.078, 4.73, 23.759], [7.33, 5.937, 18.019], [1.788, 1.449, 17.522], [10.124, 8.128, 16.133], [1.683, 10.099, 18.837], [5.034, 1.51, 19.995], [7.7, 8.23, 22.283], [3.529, 8.212, 16.183], [3.564, 2.987, 22.002], [10.157, 10.594, 19.361], [8.478, 0.827, 17.374], [8.818, 7.252, 14.736], [1.04, 2.977, 21.804], [6.312, 2.943, 19.729], [8.819, 6.481, 21.992], [3.666, 10.004, 18.473], [6.285, 2.993, 21.802], [7.701, 1.235, 22.284], [3.564, 9.986, 21.99], [8.317, 9.707, 18.895], [6.327, 1.236, 23.75], [3.268, 1.959, 16.011], [5.052, 9.967, 19.899], [9.138, 8.228, 23.811], [2.274, 4.669, 20.102], [8.813, 2.987, 21.997], [3.888, 8.239, 23.809], [0.877, 9.485, 17.142], [5.035, 2.986, 23.388], [7.627, 8.209, 20.129], [2.448, 1.235, 22.284], [4.021, 3.097, 14.528], [3.888, 1.233, 23.809], [10.221, 6.286, 19.068], [1.036, 9.986, 21.798], [6.328, 8.235, 23.755], [5.072, 9.476, 16.649], [10.155, 1.884, 20.29], [3.887, 4.738, 23.819], [5.036, 6.485, 23.388], [8.942, 4.927, 18.522], [6.287, 9.981, 21.795], [1.606, 1.884, 14.878], [8.007, 1.423, 20.178], [0.97, 6.654, 16.013], [1.043, 6.48, 21.805], [9.739, 9.782, 15.02], [1.078, 1.23, 23.758], [8.81, 9.982, 22.001], [7.761, 1.998, 16.667], [7.407, 0.802, 12.998], [2.186, 3.36, 13.39], [3.986, 3.048, 17.645], [8.83, 2.521, 15.689], [5.594, 4.744, 16.954], [5.098, 7.038, 17.648], [6.135, 2.659, 13.828], [5.363, 4.691, 19.394], [4.145, 0.329, 15.641], [3.79, 5.685, 16.061], [6.48, 1.609, 15.962], [9.613, 4.979, 16.605], [7.376, 3.073, 17.796], [2.574, 1.738, 12.052], [3.681, 6.907, 16.945], [2.656, 6.733, 18.06], [1.939, 8.418, 20.095], [6.32, 9.904, 18.349], [8.63, 5.05, 14.567], [7.948, 9.193, 14.031], [10.58, 0.971, 16.105]]}, "run_times": ["melt and quench of 2 cells with the learned potential PET-MAD, 64 runs (166 atoms): 2,109 to 5,119 s each on 4 vCPUs (AMD EPYC, Intel Xeon).", "r²SCAN relaxation, 128 runs (166 atoms): 110 to 1,414 s each on 16 vCPUs (AMD EPYC, Intel Xeon).", "HSE06 single point, 4 runs (166 atoms): 738 to 1,141 s each on 16 vCPUs (Intel Xeon)."]}